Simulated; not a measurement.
{"series": "On YF₃(010), one Y atom takes 3 of an anionic ligand in exchange for the surface's halide", "what_changes": "the ligand", "about": "These values are gathered from the members' own records, and the series may have further members that aren't given here. A pair of members is compared in the methods that have both. The methods disagree on it if two put it in opposite orders, each by more than any stated margin, and it's otherwise too close to tell if one is within that margin. Signs are counted likewise. A percentage is null where the mean size is within the margin. Agreement between methods doesn't show that they're right.", "quantities": [{"quantity": "the energy to take up the last ligand from its acid, in eV", "methods_and_checks": ["A model of a step in thermal atomic layer etching. Materials and reagents are varied systematically, so this pair needn't be a known or workable etch. Each value is the energy of its equation's right side less the left, so a large positive one is a very unfavourable step. What isn't in square brackets is a gas. Each gas is the one written molecule, though some would condense or form dimers, as those of Al and Ga do strongly. Plane-wave PAW DFT, with no zero-point terms. Learned potentials proposed the structures, r²SCAN+rVV10 converged them, and any other method is a single point on those. RPBE has no dispersion term, so can put a state that dispersion binds, as it does a large adsorbed molecule, far too high. This sort missed our check against the temperatures at which chlorosilanes and TiCl₄ begin to etch fluoride powders, which tests only an order. Over 17 cases, the energy of an atom's whole removal from one flat face in r²SCAN+rVV10 put 28 of 38 like pairs (74%) in the measured order, where the mark was 75% and chance gives 50%. Those cases rest on seven slabs, and no other ligand or sort of surface was tested. With two or more ligands on the atom, one search alone can miss a far lower form. "], "members": [{"member": "Br", "note": "[Y with 2 Br] + HBr → [Y with 3 Br] + HF. With 2 Br, a ligand is mainly bonded to a neighbouring Y atom. With 3 Br, a ligand is mainly bonded to a neighbouring Y atom.", "r²SCAN+rVV10": 0.12, "HSE06-D3(BJ)": -0.06, "rev-vdW-DF2": 0.19, "RPBE": 0.42, "ωB97M-V": 0.06}, {"member": "CH₃", "note": "[Y with 2 CH₃] + CH₄ → [Y with 3 CH₃] + HF. With 2 CH₃, a form with a ligand on a neighbouring atom may lie lower. With 3 CH₃, a form with a ligand on a neighbouring atom may lie lower.", "r²SCAN+rVV10": 3.83, "HSE06-D3(BJ)": 3.65, "rev-vdW-DF2": 3.78, "RPBE": 4.2, "ωB97M-V": 3.82}, {"member": "Cl", "note": "[Y with 2 Cl] + HCl → [Y with 3 Cl] + HF. With 2 Cl, a ligand is mainly bonded to a neighbouring Y atom. With 3 Cl, a ligand is mainly bonded to a neighbouring Y atom.", "r²SCAN+rVV10": 0.15, "HSE06-D3(BJ)": 0.03, "rev-vdW-DF2": 0.19, "RPBE": 0.37, "ωB97M-V": 0.1}, {"member": "C₂H₅", "note": "One of its states wasn't found as a sound minimum, though it may have one."}, {"member": "H", "note": "[Y with 2 H] + H₂ → [Y with 3 H] + HF. With 2 H, a form with a ligand on a neighbouring atom may lie lower. With 2 H, 2 H lie under the surface, and no way there was calculated. So that state's energy isn't that of binding on top. With 3 H, a form with a ligand on a neighbouring atom may lie lower. With 3 H, 2 H lie under the surface, and no way there was calculated. So that state's energy isn't that of binding on top.", "r²SCAN+rVV10": 2.46, "HSE06-D3(BJ)": 2.22, "rev-vdW-DF2": 2.36, "RPBE": 2.16, "ωB97M-V": 2.36}, {"member": "HCOO", "note": "[Y with 2 HCOO] + HCOOH → [Y with 3 HCOO] + HF.", "r²SCAN+rVV10": -0.11, "HSE06-D3(BJ)": -0.1, "rev-vdW-DF2": -0.02, "RPBE": 0.46, "ωB97M-V": -0.16}, {"member": "I", "note": "[Y with 2 I] + HI → [Y with 3 I] + HF. With 2 I, a ligand is mainly bonded to a neighbouring Y atom. With 3 I, a ligand is mainly bonded to a neighbouring Y atom.", "r²SCAN+rVV10": 0.25, "HSE06-D3(BJ)": -0.02, "rev-vdW-DF2": 0.33, "RPBE": 0.63, "ωB97M-V": 0.17}, {"member": "Me₂amd", "note": "[Y with 2 Me₂amd] + H(Me₂amd) → [Y with 3 Me₂amd] + HF. With 3 Me₂amd, the Y atom has moved 2.6 Å from its site, and is already partly removed. Me₂amd is N,N'-dimethylacetamidinate. By a learned potential, the surface with 3 Me₂amd on its Y atom and 3 F fewer is metastable by about 1.6 eV.", "r²SCAN+rVV10": 2.53, "HSE06-D3(BJ)": 2.23, "rev-vdW-DF2": 2.24, "RPBE": 2.3, "ωB97M-V": 2.55}, {"member": "NMe₂", "note": "[Y with 2 NMe₂] + HNMe₂ → [Y with 3 NMe₂] + HF. NMe₂ is dimethylamide. By a learned potential, the surface with 3 NMe₂ on its Y atom and 3 F fewer is metastable by about 1.9 eV.", "r²SCAN+rVV10": 3.4, "HSE06-D3(BJ)": 3.31, "rev-vdW-DF2": 3.29, "RPBE": 3.83, "ωB97M-V": 3.45}, {"member": "OCH₃", "note": "[Y with 2 OCH₃] + CH₃OH → [Y with 3 OCH₃] + HF. By a learned potential, the surface with 3 OCH₃ on its Y atom and 3 F fewer is metastable by about 0.3 eV.", "r²SCAN+rVV10": 0.89, "HSE06-D3(BJ)": 0.88, "rev-vdW-DF2": 0.89, "RPBE": 1.42, "ωB97M-V": 0.88}, {"member": "acac", "note": "[Y with 2 acac] + Hacac → [Y with 3 acac] + HF. acac is acetylacetonate. By a learned potential, the surface with 3 acac on its Y atom and 3 F fewer is metastable by about 0.6 eV.", "r²SCAN+rVV10": 0.43, "HSE06-D3(BJ)": 0.48, "rev-vdW-DF2": 0.65, "RPBE": 2.0, "ωB97M-V": 0.29}, {"member": "hfac", "note": "[Y with 2 hfac] + Hhfac → [Y with 3 hfac] + HF. With 3 hfac, a ligand is mainly bonded to a neighbouring Y atom. hfac is hexafluoroacetylacetonate. By a learned potential, the surface with 3 hfac on its Y atom and 3 F fewer is metastable by about 0.9 eV. Its own record lists a doubt.", "r²SCAN+rVV10": 0.78, "HSE06-D3(BJ)": 1.1, "rev-vdW-DF2": 1.11, "ωB97M-V": 0.77}]}, {"quantity": "the energy for the atom to leave with its ligands, in eV", "methods_and_checks": ["A model of a step in thermal atomic layer etching. Materials and reagents are varied systematically, so this pair needn't be a known or workable etch. Each value is the energy of its equation's right side less the left, so a large positive one is a very unfavourable step. What isn't in square brackets is a gas. Each gas is the one written molecule, though some would condense or form dimers, as those of Al and Ga do strongly. Plane-wave PAW DFT, with no zero-point terms. Learned potentials proposed the structures, r²SCAN+rVV10 converged them, and any other method is a single point on those. RPBE has no dispersion term, so can put a state that dispersion binds, as it does a large adsorbed molecule, far too high. This sort missed our check against the temperatures at which chlorosilanes and TiCl₄ begin to etch fluoride powders, which tests only an order. Over 17 cases, the energy of an atom's whole removal from one flat face in r²SCAN+rVV10 put 28 of 38 like pairs (74%) in the measured order, where the mark was 75% and chance gives 50%. Those cases rest on seven slabs, and no other ligand or sort of surface was tested. With two or more ligands on the atom, one search alone can miss a far lower form. "], "members": [{"member": "Br", "note": "[Y with 3 Br] → [vacancy] + YBr₃. With 3 Br, a ligand is mainly bonded to a neighbouring Y atom.", "r²SCAN+rVV10": 6.29, "HSE06-D3(BJ)": 5.97, "rev-vdW-DF2": 5.34, "RPBE": 2.57, "ωB97M-V": 6.54}, {"member": "CH₃", "note": "[Y with 3 CH₃] → [vacancy] + Y(CH₃)₃. With 3 CH₃, a form with a ligand on a neighbouring atom may lie lower.", "r²SCAN+rVV10": 5.04, "HSE06-D3(BJ)": 4.62, "rev-vdW-DF2": 4.14, "RPBE": 1.36, "ωB97M-V": 5.17}, {"member": "Cl", "note": "[Y with 3 Cl] → [vacancy] + YCl₃. With 3 Cl, a ligand is mainly bonded to a neighbouring Y atom.", "r²SCAN+rVV10": 6.31, "HSE06-D3(BJ)": 5.89, "rev-vdW-DF2": 5.39, "RPBE": 2.78, "ωB97M-V": 6.52}, {"member": "C₂H₅", "note": "One of its states wasn't found as a sound minimum, though it may have one."}, {"member": "H", "note": "[Y with 3 H] → [vacancy] + YH₃. With 3 H, a form with a ligand on a neighbouring atom may lie lower. With 3 H, 2 H lie under the surface, and no way there was calculated. So that state's energy isn't that of binding on top.", "r²SCAN+rVV10": 6.61, "HSE06-D3(BJ)": 6.38, "rev-vdW-DF2": 6.04, "RPBE": 4.47, "ωB97M-V": 6.64}, {"member": "HCOO", "note": "[Y with 3 HCOO] → [vacancy] + Y(HCOO)₃.", "r²SCAN+rVV10": 6.4, "HSE06-D3(BJ)": 5.75, "rev-vdW-DF2": 5.35, "RPBE": 2.21, "ωB97M-V": 6.58}, {"member": "I", "note": "[Y with 3 I] → [vacancy] + YI₃. With 3 I, a ligand is mainly bonded to a neighbouring Y atom.", "r²SCAN+rVV10": 6.21, "HSE06-D3(BJ)": 6.08, "rev-vdW-DF2": 5.26, "RPBE": 2.33, "ωB97M-V": 6.55}, {"member": "Me₂amd", "note": "[Y with 3 Me₂amd] → [vacancy] + Y(Me₂amd)₃. With 3 Me₂amd, the Y atom has moved 2.6 Å from its site, and is already partly removed. By a learned potential, the surface with 3 Me₂amd on its Y atom and 3 F fewer is metastable by about 1.6 eV.", "r²SCAN+rVV10": 3.61, "HSE06-D3(BJ)": 3.23, "rev-vdW-DF2": 2.86, "RPBE": -0.95, "ωB97M-V": 3.74}, {"member": "NMe₂", "note": "[Y with 3 NMe₂] → [vacancy] + Y(NMe₂)₃. By a learned potential, the surface with 3 NMe₂ on its Y atom and 3 F fewer is metastable by about 1.9 eV.", "r²SCAN+rVV10": 4.57, "HSE06-D3(BJ)": 4.04, "rev-vdW-DF2": 3.61, "RPBE": -0.01, "ωB97M-V": 4.71}, {"member": "OCH₃", "note": "[Y with 3 OCH₃] → [vacancy] + Y(OCH₃)₃. By a learned potential, the surface with 3 OCH₃ on its Y atom and 3 F fewer is metastable by about 0.3 eV.", "r²SCAN+rVV10": 6.41, "HSE06-D3(BJ)": 5.82, "rev-vdW-DF2": 5.41, "RPBE": 2.34, "ωB97M-V": 6.52}, {"member": "acac", "note": "[Y with 3 acac] → [vacancy] + Y(acac)₃. By a learned potential, the surface with 3 acac on its Y atom and 3 F fewer is metastable by about 0.6 eV.", "r²SCAN+rVV10": 4.75, "HSE06-D3(BJ)": 4.18, "rev-vdW-DF2": 3.61, "RPBE": -1.08, "ωB97M-V": 5.0}, {"member": "hfac", "note": "[Y with 3 hfac] → [vacancy] + Y(hfac)₃. With 3 hfac, a ligand is mainly bonded to a neighbouring Y atom. By a learned potential, the surface with 3 hfac on its Y atom and 3 F fewer is metastable by about 0.9 eV. Its own record lists a doubt.", "r²SCAN+rVV10": 4.47, "HSE06-D3(BJ)": 3.25, "rev-vdW-DF2": 2.97, "ωB97M-V": 4.54}]}, {"quantity": "the energy of the whole removal from this site, in eV", "methods_and_checks": ["A model of a step in thermal atomic layer etching. Materials and reagents are varied systematically, so this pair needn't be a known or workable etch. Each value is the energy of its equation's right side less the left, so a large positive one is a very unfavourable step. What isn't in square brackets is a gas. Each gas is the one written molecule, though some would condense or form dimers, as those of Al and Ga do strongly. Plane-wave PAW DFT, with no zero-point terms. Learned potentials proposed the structures, r²SCAN+rVV10 converged them, and any other method is a single point on those. RPBE has no dispersion term, so can put a state that dispersion binds, as it does a large adsorbed molecule, far too high. This sort missed our check against the temperatures at which chlorosilanes and TiCl₄ begin to etch fluoride powders, which tests only an order. Over 17 cases, the energy of an atom's whole removal from one flat face in r²SCAN+rVV10 put 28 of 38 like pairs (74%) in the measured order, where the mark was 75% and chance gives 50%. Those cases rest on seven slabs, and no other ligand or sort of surface was tested. With two or more ligands on the atom, one search alone can miss a far lower form. "], "members": [{"member": "Br", "note": "[surface] + 3 HBr → [vacancy] + YBr₃ + 3 HF.", "r²SCAN+rVV10": 6.54, "HSE06-D3(BJ)": 5.73, "rev-vdW-DF2": 5.81, "RPBE": 3.68, "ωB97M-V": 6.65}, {"member": "CH₃", "note": "[surface] + 3 CH₄ → [vacancy] + Y(CH₃)₃ + 3 HF.", "r²SCAN+rVV10": 14.86, "HSE06-D3(BJ)": 13.94, "rev-vdW-DF2": 13.72, "RPBE": 11.57, "ωB97M-V": 14.85}, {"member": "Cl", "note": "[surface] + 3 HCl → [vacancy] + YCl₃ + 3 HF.", "r²SCAN+rVV10": 6.68, "HSE06-D3(BJ)": 5.91, "rev-vdW-DF2": 5.9, "RPBE": 3.78, "ωB97M-V": 6.77}, {"member": "C₂H₅", "note": "[surface] + 3 C₂H₆ → [vacancy] + Y(C₂H₅)₃ + 3 HF.", "r²SCAN+rVV10": 14.72, "HSE06-D3(BJ)": 13.89, "rev-vdW-DF2": 13.64, "RPBE": 11.78, "ωB97M-V": 14.85}, {"member": "H", "note": "[surface] + 3 H₂ → [vacancy] + YH₃ + 3 HF.", "r²SCAN+rVV10": 14.03, "HSE06-D3(BJ)": 12.93, "rev-vdW-DF2": 13.0, "RPBE": 10.62, "ωB97M-V": 13.77}, {"member": "HCOO", "note": "[surface] + 3 HCOOH → [vacancy] + Y(HCOO)₃ + 3 HF.", "r²SCAN+rVV10": 5.94, "HSE06-D3(BJ)": 5.34, "rev-vdW-DF2": 5.17, "RPBE": 3.44, "ωB97M-V": 5.98}, {"member": "I", "note": "[surface] + 3 HI → [vacancy] + YI₃ + 3 HF.", "r²SCAN+rVV10": 6.82, "HSE06-D3(BJ)": 5.94, "rev-vdW-DF2": 6.14, "RPBE": 3.99, "ωB97M-V": 6.96}, {"member": "Me₂amd", "note": "[surface] + 3 H(Me₂amd) → [vacancy] + Y(Me₂amd)₃ + 3 HF.", "r²SCAN+rVV10": 7.62, "HSE06-D3(BJ)": 6.84, "rev-vdW-DF2": 6.73, "RPBE": 5.22, "ωB97M-V": 7.62}, {"member": "NMe₂", "note": "[surface] + 3 HNMe₂ → [vacancy] + Y(NMe₂)₃ + 3 HF.", "r²SCAN+rVV10": 10.93, "HSE06-D3(BJ)": 10.16, "rev-vdW-DF2": 9.84, "RPBE": 8.09, "ωB97M-V": 11.08}, {"member": "OCH₃", "note": "[surface] + 3 CH₃OH → [vacancy] + Y(OCH₃)₃ + 3 HF.", "r²SCAN+rVV10": 8.34, "HSE06-D3(BJ)": 7.63, "rev-vdW-DF2": 7.29, "RPBE": 5.37, "ωB97M-V": 8.39}, {"member": "acac", "note": "[surface] + 3 Hacac → [vacancy] + Y(acac)₃ + 3 HF.", "r²SCAN+rVV10": 5.18, "HSE06-D3(BJ)": 4.52, "rev-vdW-DF2": 4.48, "RPBE": 2.89, "ωB97M-V": 5.03}, {"member": "hfac", "note": "[surface] + 3 Hhfac → [vacancy] + Y(hfac)₃ + 3 HF. Its own record lists a doubt.", "r²SCAN+rVV10": 4.73, "HSE06-D3(BJ)": 4.1, "rev-vdW-DF2": 4.04, "RPBE": 2.49, "ωB97M-V": 4.65}], "agreement": {"margin": 0.03, "all methods but RPBE": {"on_each_member's_sign": {"agree": 12, "disagree": 0}, "on_each_pair's_order": {"agree": 64, "disagree": 0, "too_close_to_tell": 2}}, "all methods": {"on_each_member's_sign": {"agree": 12, "disagree": 0}, "on_each_pair's_order": {"agree": 64, "disagree": 1, "too_close_to_tell": 1}}, "HSE06-D3(BJ) against r²SCAN+rVV10": {"on_each_member's_sign": {"agree": 12, "disagree": 0}, "on_each_pair's_order": {"agree": 65, "disagree": 0, "too_close_to_tell": 1}, "mean_difference": -0.788, "mean_absolute_difference_as_percent_of_the_mean_size": 8.9, "mean_absolute_difference_in_changes_between_members_as_percent_of_their_mean_size": 3.7}, "rev-vdW-DF2 against r²SCAN+rVV10": {"on_each_member's_sign": {"agree": 12, "disagree": 0}, "on_each_pair's_order": {"agree": 66, "disagree": 0}, "mean_difference": -0.886, "mean_absolute_difference_as_percent_of_the_mean_size": 10.0, "mean_absolute_difference_in_changes_between_members_as_percent_of_their_mean_size": 4.9}, "ωB97M-V against r²SCAN+rVV10": {"on_each_member's_sign": {"agree": 12, "disagree": 0}, "on_each_pair's_order": {"agree": 65, "disagree": 0, "too_close_to_tell": 1}, "mean_difference": 0.0175, "mean_absolute_difference_as_percent_of_the_mean_size": 1.1, "mean_absolute_difference_in_changes_between_members_as_percent_of_their_mean_size": 3.4}, "RPBE against r²SCAN+rVV10": {"on_each_member's_sign": {"agree": 12, "disagree": 0}, "on_each_pair's_order": {"agree": 65, "disagree": 1}, "mean_difference": -2.79, "mean_absolute_difference_as_percent_of_the_mean_size": 31.5, "mean_absolute_difference_in_changes_between_members_as_percent_of_their_mean_size": 10.0}}}, {"quantity": "the energy of the whole removal from the bulk crystal, in eV", "methods_and_checks": ["A model of a step in thermal atomic layer etching. Materials and reagents are varied systematically, so this pair needn't be a known or workable etch. Each value is the energy of its equation's right side less the left, so a large positive one is a very unfavourable step. What isn't in square brackets is a gas. Each gas is the one written molecule, though some would condense or form dimers, as those of Al and Ga do strongly. Plane-wave PAW DFT, with no zero-point terms. Learned potentials proposed the structures, r²SCAN+rVV10 converged them, and any other method is a single point on those. RPBE has no dispersion term, so can put a state that dispersion binds, as it does a large adsorbed molecule, far too high. This sort missed our check against the temperatures at which chlorosilanes and TiCl₄ begin to etch fluoride powders, which tests only an order. Over 17 cases, the energy of an atom's whole removal from one flat face in r²SCAN+rVV10 put 28 of 38 like pairs (74%) in the measured order, where the mark was 75% and chance gives 50%. Those cases rest on seven slabs, and no other ligand or sort of surface was tested. With two or more ligands on the atom, one search alone can miss a far lower form. "], "members": [{"member": "Br", "note": "[Y's share of the crystal] + 3 HBr → YBr₃ + 3 HF.", "r²SCAN+rVV10": 4.79, "HSE06-D3(BJ)": 4.26, "rev-vdW-DF2": 4.33, "RPBE": 2.79, "ωB97M-V": 4.81}, {"member": "CH₃", "note": "[Y's share of the crystal] + 3 CH₄ → Y(CH₃)₃ + 3 HF.", "r²SCAN+rVV10": 13.11, "HSE06-D3(BJ)": 12.46, "rev-vdW-DF2": 12.24, "RPBE": 10.68, "ωB97M-V": 13.02}, {"member": "Cl", "note": "[Y's share of the crystal] + 3 HCl → YCl₃ + 3 HF.", "r²SCAN+rVV10": 4.93, "HSE06-D3(BJ)": 4.44, "rev-vdW-DF2": 4.42, "RPBE": 2.89, "ωB97M-V": 4.93}, {"member": "C₂H₅", "note": "[Y's share of the crystal] + 3 C₂H₆ → Y(C₂H₅)₃ + 3 HF.", "r²SCAN+rVV10": 12.97, "HSE06-D3(BJ)": 12.42, "rev-vdW-DF2": 12.16, "RPBE": 10.89, "ωB97M-V": 13.01}, {"member": "H", "note": "[Y's share of the crystal] + 3 H₂ → YH₃ + 3 HF.", "r²SCAN+rVV10": 12.28, "HSE06-D3(BJ)": 11.45, "rev-vdW-DF2": 11.52, "RPBE": 9.73, "ωB97M-V": 11.93}, {"member": "HCOO", "note": "[Y's share of the crystal] + 3 HCOOH → Y(HCOO)₃ + 3 HF.", "r²SCAN+rVV10": 4.19, "HSE06-D3(BJ)": 3.87, "rev-vdW-DF2": 3.69, "RPBE": 2.55, "ωB97M-V": 4.14}, {"member": "I", "note": "[Y's share of the crystal] + 3 HI → YI₃ + 3 HF.", "r²SCAN+rVV10": 5.07, "HSE06-D3(BJ)": 4.47, "rev-vdW-DF2": 4.66, "RPBE": 3.1, "ωB97M-V": 5.12}, {"member": "Me₂amd", "note": "[Y's share of the crystal] + 3 H(Me₂amd) → Y(Me₂amd)₃ + 3 HF.", "r²SCAN+rVV10": 5.87, "HSE06-D3(BJ)": 5.37, "rev-vdW-DF2": 5.25, "RPBE": 4.33, "ωB97M-V": 5.78}, {"member": "NMe₂", "note": "[Y's share of the crystal] + 3 HNMe₂ → Y(NMe₂)₃ + 3 HF.", "r²SCAN+rVV10": 9.18, "HSE06-D3(BJ)": 8.69, "rev-vdW-DF2": 8.36, "RPBE": 7.2, "ωB97M-V": 9.25}, {"member": "OCH₃", "note": "[Y's share of the crystal] + 3 CH₃OH → Y(OCH₃)₃ + 3 HF.", "r²SCAN+rVV10": 6.59, "HSE06-D3(BJ)": 6.16, "rev-vdW-DF2": 5.81, "RPBE": 4.48, "ωB97M-V": 6.55}, {"member": "acac", "note": "[Y's share of the crystal] + 3 Hacac → Y(acac)₃ + 3 HF.", "r²SCAN+rVV10": 3.43, "HSE06-D3(BJ)": 3.05, "rev-vdW-DF2": 3.0, "RPBE": 1.99, "ωB97M-V": 3.19}, {"member": "hfac", "note": "[Y's share of the crystal] + 3 Hhfac → Y(hfac)₃ + 3 HF. Its own record lists a doubt.", "r²SCAN+rVV10": 2.98, "HSE06-D3(BJ)": 2.62, "rev-vdW-DF2": 2.56, "RPBE": 1.6, "ωB97M-V": 2.82}], "agreement": {"margin": 0.03, "all methods but RPBE": {"on_each_member's_sign": {"agree": 12, "disagree": 0}, "on_each_pair's_order": {"agree": 64, "disagree": 0, "too_close_to_tell": 2}}, "all methods": {"on_each_member's_sign": {"agree": 12, "disagree": 0}, "on_each_pair's_order": {"agree": 64, "disagree": 1, "too_close_to_tell": 1}}, "HSE06-D3(BJ) against r²SCAN+rVV10": {"on_each_member's_sign": {"agree": 12, "disagree": 0}, "on_each_pair's_order": {"agree": 65, "disagree": 0, "too_close_to_tell": 1}, "mean_difference": -0.511, "mean_absolute_difference_as_percent_of_the_mean_size": 7.2, "mean_absolute_difference_in_changes_between_members_as_percent_of_their_mean_size": 3.7}, "rev-vdW-DF2 against r²SCAN+rVV10": {"on_each_member's_sign": {"agree": 12, "disagree": 0}, "on_each_pair's_order": {"agree": 66, "disagree": 0}, "mean_difference": -0.616, "mean_absolute_difference_as_percent_of_the_mean_size": 8.7, "mean_absolute_difference_in_changes_between_members_as_percent_of_their_mean_size": 4.9}, "ωB97M-V against r²SCAN+rVV10": {"on_each_member's_sign": {"agree": 12, "disagree": 0}, "on_each_pair's_order": {"agree": 65, "disagree": 0, "too_close_to_tell": 1}, "mean_difference": -0.07, "mean_absolute_difference_as_percent_of_the_mean_size": 1.4, "mean_absolute_difference_in_changes_between_members_as_percent_of_their_mean_size": 3.4}, "RPBE against r²SCAN+rVV10": {"on_each_member's_sign": {"agree": 12, "disagree": 0}, "on_each_pair's_order": {"agree": 65, "disagree": 1}, "mean_difference": -1.93, "mean_absolute_difference_as_percent_of_the_mean_size": 27.1, "mean_absolute_difference_in_changes_between_members_as_percent_of_their_mean_size": 10.0}}}]}